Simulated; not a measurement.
{"fragment": "AlH(CH3)2", "formula": "AlC2H7", "covered_by": "Cl*, 8 in the cell, or 7.8 a nm²", "face": "IrAl(110)", "about": "Part of a network of reactions for the thermal atomic layer deposition of IrAl on itself. The slab was cut from the crystal at rev-vdW-DF2's lattice (a = 3.006 Å), and is 6.5 Å thick, with its lowest 50% of atoms held and Al and Ir outermost. In rev-vdW-DF2 it had the lowest surface energy, by only 1 to 3%, of 8 endings of 5 low-index faces that aren't polar, each in its smallest cell, at chemical potentials midway between those of the film's equilibria with its two neighbouring solids. In rev-vdW-DF2's tests of this slab with Cl, CO and an adatom, a finer k-mesh than the energies' moved an energy of adsorption by up to 0.04 eV (2.2%), a wider cell (where the site was the same) by 0.02 eV (1.0%), and more held layers by 0.08 eV (4.1%), where the percentages are of those energies' mean size.", "method": "Plane-wave PAW DFT in our DFT code. rev-vdW-DF2 made the structures and vibrations, from starts that learned potentials proposed, and r²SCAN+rVV10, optB88-vdW and RPBE are single points on those structures. optB88-vdW is close kin to rev-vdW-DF2, so their agreement shows little. RPBE has no dispersion, so it binds large fragments too weakly, to the slab and to each other. A star marks what is adsorbed. Energies are electronic, with no zero-point energy unless they say so. PET-MAD ran with D3 dispersion. The slab is Al32Ir32, with its lowest 32 atoms held, in a cell of 1.02 nm² by 25 Å, with a dipole correction. Its k-mesh is 2×2 shifted for structures and 3×3 for energies, which are extrapolated from a Gaussian smearing of 0.2 eV. Each energy had a search for lower electronic states. rev-vdW-DF2's also tested for a magnet, and the other methods have spin only where it found one. In a bond or a structure the slab's atoms are marked (s) and the layer's (l), and z is from the slab's highest atom under the layer alone. Atoms count as bonded within 1.22 times the sum of their covalent radii plus 0.1 Å, and hollows of different stacking aren't told apart. Wavenumbers are with the slab held still, so by the reduced mass the stretch of a bond to one of its atoms is too low, by up to about half where that atom is much the lighter. The layer is held still too, so the stretch of a heavy atom's bond to one of its light atoms can be several times too low. The layer's copies are spectators, and whatever the equation names is added to them. Every structure has that same count, which stay whole on the slab but are arranged anew, and its energy is taken against the layer alone, as its own search arranged it, which needn't be the lowest way. What is added can squeeze the spectators into the rest of a small cell, which can cost more than on a wide face at this coverage. Only a metal atom that is added, bare or in a complex, may bond to spectators, and not if one of its ligands is their like. Any other bond to one counts as another species, and so as another step. Whether such a layer would form, or last at a process's temperature, isn't tested here.", "the_layer_alone_in_rev-vdW-DF2": {"copies_by_their_bonds": {"Cl to 2 Al and 1 Ir": 8}}, "known_errors": ["Against 9 binding energies of H, O and small molecules on Ru, Rh and Ir, derived from measurements, the mean absolute error was 0.33 eV (29% of the mean size) in rev-vdW-DF2, 0.49 (43%) in r²SCAN+rVV10, 0.33 (29%) in optB88-vdW and 0.29 (25%) in RPBE. In rev-vdW-DF2, all of them were too strong. RPBE's error is mostly that of NH₃ and two alkanes, which it binds too weakly or not at all. In rev-vdW-DF2, 7 differences between them of over 0.2 eV (0.61 on average) were 25% off, and 100% had the right sign. So rev-vdW-DF2 missed our pass mark (0.2 eV and 25%, with differences under 50% off and 85% right in sign). Trends between faces are barely tested. No measured case had a halogen, a precursor or a large ligand, or was on Mo or a compound.", "In all 26 whole reactions that were checked against tabulated enthalpies (of metal halides, carbonyls and RuO₄), all four methods put the way from the gaseous precursor to the film too far uphill, by a mean 1.6 to 1.9 eV a molecule (47% to 57% of the mean size). Their spread doesn't show this error, and how it's shared among the steps is unknown.", "That check is of clean faces. Among spectators only two values were checked, water's binding among O on Ru and CO's barrier to burning among O on Rh (with 0.44 of a layer, against the measured 0.5), and the mean absolute error was 0.18 eV (20% of the mean size) in rev-vdW-DF2, 0.33 (37%) in r²SCAN+rVV10, 0.18 (21%) in optB88-vdW and 0.27 (30%) in RPBE. These are too few for a pass.", "A lower arrangement may exist. A fragment that is no step's reactant has seldom had such a start.", "Of 161 random states and tops on covered faces, a search twice as long from another seed found one lower by over 0.1 eV for 29 (18%), by 1.12 eV at most, and only a higher one for 25. It found one for 1 of the 2 that had none.", "In 14 random cases with no spin in the narrower cells, VASP's r²SCAN+rVV10 gave the saddles' heights over their two ends within 0.008 eV of this program's on average (1.0% of their mean size), and 0.04 eV at worst."], "search": "The learned potential PET-MAD relaxed 56 starts, and then 32 changes to the lowest. The starts brought the free molecule down onto the layer or into a hole in it, or took its poses from the clean face, so a lower form may lie behind a barrier. One more had DFT's state on the clean face, held while the spectators settled. Some were set aside, as it broke up (7 starts); a spectator rose out of contact with the slab (4 starts). Another learned potential relaxed the lowest again. DFT relaxed 5 of the proposed structures.", "reaction": "AlH(CH3)2(g) → AlH(CH3)2*", "its_energy_eV": {"covered": {"rev-vdW-DF2": -1.67, "r²SCAN+rVV10": -1.93, "optB88-vdW": -1.76, "RPBE": -0.7, "range": "1.23 eV, 81% of their mean size (0.26 eV without RPBE)", "signs": "agree"}, "clean": {"rev-vdW-DF2": -2.85, "r²SCAN+rVV10": -3.22, "optB88-vdW": -2.78, "RPBE": -2.13}}, "rise_from_the_clean_face_eV": {"rev-vdW-DF2": 1.19, "r²SCAN+rVV10": 1.3, "optB88-vdW": 1.02, "RPBE": 1.44, "range": "0.42 eV, 34% of their mean size (0.28 eV without RPBE)", "signs": "agree"}, "entrance": "PET-MAD pressed the molecule through the layer onto the slab and lifted it off in several ways, and DFT relaxed only the highest point of the lowest one or two, with the height of its centre held and springs that keep its bonds from stretching far, which can raise it. A point whose layer then moved by over 0.8 Å is passed over, so the easiest way in may be lower. It lay 1.7 Å from the slab, and at -1.05 eV against the free molecule in rev-vdW-DF2. So no clear barrier over the gas was seen, but the potential may hide one further in. The layer moved by up to 0.7 Å in that relaxation, so a point further in may lie higher.", "in_rev-vdW-DF2": {"bonded": "H to 1 Ir; Al to a spectator's Cl", "bonded_on_the_clean_face": "Al to 2 Al and 2 Ir; H to 1 Ir", "bonds_to_the_slab_Å": {"H10–Ir(s)": [1.67]}, "own_bonds_Å": {"Al1–C2": 1.96, "Al1–C6": 1.96, "Al1–H10": 1.93}, "bader_charge_e": 0.47, "bader_charges_e": {"Al1": 2.24, "C2": -0.71, "C6": -0.72}, "work_function_eV": {"the_layer_alone": 5.58, "with_it": 5.44}, "wavenumbers_cm-1": "62 100 118 135 152 170 204 235 271 509 569 575 620 642 680 685 715 1170 1182 1390 1396 1403 1409 1824 2915 2925 2989 2990 3063 3068", "to_the_nearest_spectators_Å": ["Al1–Cl(l) 2.26", "H9–Cl(l) 2.62", "H3–Cl(l) 2.64"], "structure_Å": "Al1 0.00 0.00 3.09; C2 -1.63 0.04 4.18; H3 -2.51 -0.50 3.81; H4 -1.91 1.08 4.39; H5 -1.32 -0.42 5.14; C6 1.49 1.04 3.82; H7 1.05 1.70 4.60; H8 2.19 0.36 4.32; H9 2.06 1.68 3.14; H10 -0.65 0.30 1.30; Ir(s) -0.31 -0.04 -0.30; Cl(l) 0.65 -2.13 2.69; Cl(l) 3.90 0.46 1.72; Cl(l) -3.08 -2.14 1.82"}, "notes": ["AlH(CH3)2* is bound differently on the clean face (Al to 2 Al and 2 Ir; H to 1 Ir), so the two faces' values are of unlike states."], "doubts": ["Some of these results are doubtful; see the notes after them."], "notes_on_the_results": {"doubts": ["In rev-vdW-DF2 2 of 5 starts of AlH(CH3)2* didn't stay as they were. The lowest of those became Al(CH3)2* + H*, 0.32 eV below the given state, which may be short-lived.", "On PET-MAD 11 of 56 starts of AlH(CH3)2* broke up, so it may split where it reaches the slab, as most of those starts put it in a ready hole in the layer. Its state is only the lowest that stayed whole.", "AlH(CH3)2* on the clean face is 0.72 eV higher in rev-vdW-DF2 in the lowest pose found with no bond past the usual limit.", "On PET-MAD 61 of 112 starts of AlH(CH3)2* on the clean face broke up, so it may split as it lands. Its state is only the lowest that stayed whole."]}, "run_times": ["a search for a fragment's layers with the learned potential PET-MAD (80 atoms): 2,032 s on 16 vCPUs (AMD EPYC).", "anneals by molecular dynamics, and relaxations with a learned potential, and not DFT (72 atoms): 93 s on one shared H100.", "relaxations with a learned potential, and not DFT, 2 runs (72 to 82 atoms): 1 to 2 s each on one shared H100.", "rev-vdW-DF2 relaxation of a slab in our DFT code, 9 runs (72 to 82 atoms): 51 to 386 s each on 16 vCPUs (AMD EPYC, Intel Xeon).", "rev-vdW-DF2 single point on a slab in our DFT code, with a search for lower electronic states, 5 runs (72 to 82 atoms): 19 to 606 s each on 16 vCPUs (AMD EPYC, Intel Xeon).", "a search for a fragment's poses with the learned potential PET-MAD (74 atoms): 542 s on 16 vCPUs (AMD EPYC).", "a search for a fragment's poses among spectators with the learned potential PET-MAD (82 atoms): 529 s on 16 vCPUs (AMD EPYC).", "a search for spectators' places around a held fragment with the learned potential PET-MAD (82 atoms): 109 s on 16 vCPUs (Intel Xeon).", "r²SCAN+rVV10 single point on a slab in our DFT code, with a search for lower electronic states, 3 runs (72 to 82 atoms): 122 to 219 s each on 16 vCPUs (AMD EPYC, Intel Xeon).", "optB88-vdW single point on a slab in our DFT code, with a search for lower electronic states, 3 runs (72 to 82 atoms): 42 to 68 s each on 16 vCPUs (AMD EPYC, Intel Xeon).", "RPBE single point on a slab in our DFT code, with a search for lower electronic states, 3 runs (72 to 82 atoms): 35 to 69 s each on 16 vCPUs (AMD EPYC, Intel Xeon).", "rev-vdW-DF2 force constants of an adsorbate by finite differences in our DFT code, 2 runs (82 atoms): 604 to 826 s each on 16 vCPUs (Intel Xeon).", "rev-vdW-DF2 relaxation with a molecule's height held in our DFT code, with the learned potential PET-MAD choosing the steps, 2 runs (82 atoms): 262 to 265 s each on 16 vCPUs (Intel Xeon)."]}